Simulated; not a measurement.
{"formula": "Rb2CeTbSe4", "space_group": "P2/m", "property": "refractive index and optical absorption", "method": {"name": "r²SCAN+rVV10 by independent particles, moved to HSE06's gap, without excitons, local fields, phonons or spin–orbit coupling", "program": "our DFT code", "known_error": "We have no test on magnets or with 4f electrons held in the core, and in our tests on 54 other crystals with direct gaps over 1.2 eV, it missed the refractive index measured below the gap by 3% on average."}, "notes": ["Spin–orbit coupling, which is left out, splits a partly filled f shell, and may change the gap and this spectrum markedly.", "The onsets share the error of HSE06's gap. We have no test on such magnets, and in our tests on 44 magnetic insulators of 3d metals HSE06 missed the measured gap by 0.7 eV on average.", "Coordinates of k are in the reciprocal axes of the conventional cell.", "The remaining notes are on the crystal's structure and ground state.", "Tb is calculated as trivalent, with its 4f electrons held in the core, so their moment and levels are left out. Its PAW file is pslibrary's, regenerated with an added f projector that was set by agreement with VASP.", "r²SCAN leaves the 4f electron of trivalent Ce at the Fermi level, which can make an insulator a metal. A partly filled 4f shell has several states in r²SCAN, and a calculation can end in one that is up to 0.1 eV per atom above the lowest.", "r²SCAN+rVV10 can choose the wrong magnetic order, or give one to a crystal that really has none."], "caution": "Some of these results are doubtful; see the notes after them.", "structure": {"cell": {"a": 7.453, "b": 4.297, "c": 8.269, "beta": 107.41}, "sites": [["Rb", "1a", 0, 0, 0], ["Rb", "1e", 0.5, 0.5, 0], ["Ce", "1f", 0, 0.5, 0.5], ["Tb", "1g", 0.5, 0, 0.5], ["Se", "2m", 0.2422, 0, 0.7019], ["Se", "2n", 0.2749, 0.5, 0.3011]], "relaxed_in": "r²SCAN+rVV10", "starting_structure": "a calculated one from the Alexandria database"}, "values": {"refractive_index_at_long_wavelengths": 2.09, "electronic_permittivity": 4.35, "refractive_index_at_589_nm": 2.15, "refractive_index_at_589_nm_by_polarisation": {"perpendicular to the ab plane": 2.08, "along b": 2.19, "along a": 2.19}, "birefringence_at_long_wavelengths": 0.093, "birefringence_at_589_nm": 0.111, "abbe_number": 21, "onset_of_direct_absorption_at_1_per_μm_eV": 2.94, "onset_above_band_gap_eV": 0.16, "onset_of_direct_absorption_at_10_per_μm_eV": 4.89, "direct_absorption_at_589_nm_per_μm": 0, "efficiency_of_an_ideal_solar_cell_0.5_μm_thick_by_direct_absorption_percent": 3.3}, "ground_state": {"method": "r²SCAN+rVV10", "program": "our DFT code", "energy_above_hull_meV_per_atom": 5, "magnetic_order_without_the_4f_moments_of_Tb": "ferromagnetic", "kind_of_order_is_decided_in_this_method": false}, "notes_on_the_results": {"notes": ["Every transition is moved up by 1.96 eV, which makes the least direct gap 2.82 eV, as in HSE06. The band gap in HSE06 is 2.79 eV, and without a phonon or the flip of a spin nothing is absorbed between the two.", "The transition across r²SCAN+rVV10's least direct gap, at the zone-boundary point k = (0.5, 0.5, −0.5), is weak: its Kane energy 2|p|²/m is 0.03 eV, as a mean over polarisations. The first transition at that point whose mean Kane energy is 1 eV or more lies 1.93 eV higher.", "Some polarisation reaches 1 per μm at 2.92 eV, but from 3.30 to 4.72 eV none does, and only at 4.79 eV do they all. The first polarisation lies along b and the last along c, 90° apart. In between, the strongest absorption falls back to 0.32 per μm, at 3.71 eV.", "Up to 10 eV, the mean ε₂, smoothed by 0.1 eV, has peaks of 0.15 at 3.1 eV, 6.7 at 5.7 eV and 7.7 at 8.3 eV.", "The mean indices, the absorption, its onsets and the efficiency are from n and k averaged over the three principal polarisations, whose permittivities are the eigenvalues of the complex tensor. The electronic permittivity is the mean of those eigenvalues in the static limit, and so needn't be the mean index squared.", "Sunlight (AM1.5G) offers 3.2 mA/cm² above the band gap of 2.79 eV, of which a film 500 nm thick on a mirror, with no reflection at its front, absorbs 1.5. With only the radiative loss of a perfect absorber with that gap, a film's efficiency would be 3.3%. That is as uncertain as the absorption near the edge.", "The shift exceeds the gap that it corrects, so the strength of the absorption near the edge is uncertain. Where that absorption is strong, the index is uncertain too, even at long wavelengths. A first run for the spectrum, which isn't listed, settled in another electronic state. It was repeated from the ground state's saved density, and its time includes finding that density again. That density is from an SCF without the optical output, with a smearing of 0.05 eV, starting moments of up to 1.01 μB (the ground state's reach 1.01) and the setting mixing: {negative_modes: turned}. The listed iterations are the optical run's alone. In a magnet one shift for all transitions is crude, and those within an ion's own shell, which colour many such crystals, are missing. The 4f electrons of Tb are held in the core, so every transition from or to them is missing, and the real crystal can absorb light below these onsets. r²SCAN+rVV10 misplaces the f levels of Ce, so the transitions from or to them are unreliable.", "A weaker band lies below the main absorption, and the onset at 1 per μm may be either's.", "The remaining notes are on the crystal's structure and ground state.", "The magnetic order is undecided, since the lowest states are too close to rank with confidence.", "The magnetic order is in doubt, since the runs that ranked the orders may have filled the orbitals differently.", "Beside the open 4f shell of trivalent Ce, the gap in r²SCAN+rVV10 usually opens at the 4f levels, and one of this size was typically a third of HSE06's in our tests."]}, "run_times": {"this_property": ["Our DFT code, HSE06 single point with band energies (8 atoms, 45 k-points, bands at 8 k-points, spin-polarised): 6.1 min on 16 vCPUs (Intel Xeon).", "Our DFT code, r²SCAN+rVV10 single point with independent-particle optics, 2 runs (8 atoms, 160 k-points, spin-polarised): 85 s (1 k-point for the optics, 31 empty bands) and 6.5 min (62 empty bands, k·p interpolation between the k-points) on 16 vCPUs (Intel Xeon).", "Together these used 3.7 vCPU-hours."]}}